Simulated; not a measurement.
{"formula": "Pd2CuZn9", "space_group": "P-1", "property": "plasma frequency and Fermi velocity", "method": {"name": "r²SCAN", "program": "The DFT code and BoltzTraP2 26.3.1", "known_error": "In our tests on 28 metals, its plasma frequencies missed the measured ones by 13% in the median and were mostly too high, most of all in the magnets Fe and FeSn, at 1.7 and 2.6 times the measured."}, "notes": ["BoltzTraP2 interpolated the bands from 5050 irreducible k-points. The sums over the Fermi surface are at 300 K, without spin–orbit coupling. The plasma frequency is Drude's, unscreened. All electrons are taken to have one mean free path λ, which isn't calculated. Correlations that make electrons heavier are left out."], "caution": "The crystal's structure or ground state is in some doubt; see the notes after the results.", "structure": {"cell": {"a": 4.753, "b": 6.128, "c": 5.789, "alpha": 84.09, "beta": 84.9, "gamma": 83.37}, "sites": [["Pd", "2i", 0.2515, 0.5941, 0.8965], ["Cu", "1a", 0, 0, 0], ["Zn", "1h", 0.5, 0.5, 0.5], ["Zn", "2i", 0.0059, 0.6708, 0.3206], ["Zn", "2i", 0.2448, 0.2536, 0.2416], ["Zn", "2i", 0.2495, 0.9252, 0.5842], ["Zn", "2i", 0.4985, 0.8308, 0.1606]], "relaxed_in": "r²SCAN", "starting_structure": "a calculated one from the Alexandria database"}, "values": {"plasma_frequency_eV": 7.39, "rms_fermi_velocity_1e5_m_per_s": 10.6, "resistivity_times_mean_free_path_1e-16_ohm_m2": 10.0, "lowest_plasma_frequency_eV": 6.73, "highest_plasma_frequency_eV": 7.92, "resistivity_times_mean_free_path_along_best_axis_1e-16_ohm_m2": 9.18, "resistivity_times_mean_free_path_along_worst_axis_1e-16_ohm_m2": 11.4}, "ground_state": {"method": "r²SCAN", "program": "dft", "energy_above_hull_meV_per_atom": 76, "magnetic_order": "none"}, "notes_on_the_results": {"notes": ["The plasma frequency is 7.92 eV at 8° from [111], 7.46 at 4° from [01−1] and 6.73 at 23° from the normal to the bc plane, with a root mean square of 7.39. On their own k-mesh, these sums have 0.26 states per eV and atom at the Fermi level.", "The resistivity times λ is 9.18 × 10⁻¹⁶ Ω m² at 16° from [111], 9.73 at 13° from [01−1] and 11.4 at 26° from the normal to the bc plane, with a harmonic mean of 10.0.", "The remaining notes are on the crystal's structure and ground state.", "Started from a learned potential's guess instead, DFT relaxes the crystal into another form, with space group P-1 and 13.75 Å³ per atom, which is 14 meV per atom lower, and which the energy above the hull doesn't count."]}, "run_times": {"this_property": ["r²SCAN single point with band energies, 11 runs (12 atoms, 288 k-points): from 15 s (bands at 320 k-points) to 50 s (bands at 1,263 k-points) on 16 vCPUs, summing to 5.1 min.", "BoltzTraP2, band interpolation and Boltzmann transport, 3 runs (12 atoms, 6 bands): from 12 s (650 irreducible k-points) to 20 s (1,762 irreducible k-points) on 4 vCPUs (AMD EPYC), summing to 45 s.", "BoltzTraP2, band interpolation and Boltzmann transport (12 atoms, 6 bands, 5,050 irreducible k-points): 56 s on 32 vCPUs (AMD EPYC).", "Together these used 1.9 vCPU-hours."]}}